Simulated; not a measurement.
{"formula": "NaFeTi3O8", "space_group": "Cm", "property": "band gap", "method": {"name": "HSE06, without phonons or spin–orbit coupling", "program": "dft", "known_error": "In our tests on 44 magnetic insulators of 3d metals, HSE06 missed the measured gap, mostly an edge of absorption, by 0.7 eV on average, and was usually too wide."}, "notes": ["Whether the gap is direct is judged in the zone of the magnetic cell, which is twice as large as the crystal's primitive cell and folds its bands.", "Excitations within a partly filled d shell can absorb light far below this gap.", "The remaining notes are on the crystal's structure and ground state.", "r²SCAN+U can choose the wrong magnetic order, or give one to a crystal that really has none."], "structure": {"cell": {"a": 12.302, "b": 3.81, "c": 6.511, "beta": 107.41}, "sites": [["Na", "2a", 0, 0, 0], ["Fe", "2a", 0.3054, 0, 0.7397], ["Ti", "2a", 0.4047, 0, 0.3249], ["Ti", "2a", 0.6093, 0, 0.7335], ["Ti", "2a", 0.7075, 0, 0.3252], ["O", "2a", 0.1405, 0, 0.749], ["O", "2a", 0.2421, 0, 0.3725], ["O", "2a", 0.3849, 0, 0.0392], ["O", "2a", 0.4523, 0, 0.6683], ["O", "2a", 0.5663, 0, 0.4034], ["O", "2a", 0.634, 0, 0.0427], ["O", "2a", 0.7683, 0, 0.681], ["O", "2a", 0.8691, 0, 0.3282]], "relaxed_in": "r²SCAN+U (U = 2.5 eV on Fe and 1.4 eV on Ti)", "starting_structure": "a calculated one from the Materials Project"}, "values": {"band_gap_eV": 3.93, "gap_type": "indirect, but nearly direct", "least_direct_gap_eV": 3.94, "sizes_of_the_largest_moments_within_atomic_spheres_μB": {"Fe": 3.92, "O": 0.12}}, "ground_state": {"method": "r²SCAN+U", "program": "dft", "energy_above_hull_meV_per_atom": 1, "band_gap_eV": 2.92, "magnetic_order": "antiferromagnetic"}, "run_times": {"this_property": ["HSE06 single point with band energies (26 atoms, 36 k-points, bands at 10 k-points, spin-polarised): 85 s on 16 vCPUs (AMD EPYC)."]}}